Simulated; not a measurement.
{"formula": "Sc2TiZnC", "space_group": "P4/mmm", "property": "magnetic ground state among collinear orders", "method": {"name": "r²SCAN", "program": "dft", "known_error": "On metals with no moment on V to Ni or in an f shell in our tests, it told rightly whether a magnet has a net moment or is an antiferromagnet in 4 of 7, gave moments to 7 of 18 that have no magnetic order, and made weak magnets' moments several times too large. Its competing phases and elements may have used any of our builds. Put on one zero, their energies agreed within 0.13 meV per atom in nine of ten, but about one magnetic run in fifty ended in another state."}, "notes": ["The moments are spins alone, and a site's is that within a sphere whose radius is about 0.4 of its atom's shortest bond."], "caution": "Some of these results are doubtful; see the notes after them.", "values": {"magnetic_order": "antiferromagnetic", "kind_of_order_is_decided_in_this_method": true, "net_moment_μB_per_formula_unit": 0.0, "site_moments_μB": {"Ti": [0.25, -0.25], "C": [0.03, -0.03]}, "list_of_orders": [{"order": "the ground state's order (spins opposed in all of the Ti–Ti pairs at 4.47 Å)", "energy_meV_per_magnetic_atom": -8.8}, {"order": "spins opposed in half of the Ti–Ti pairs at 4.47 Å", "energy_meV_per_magnetic_atom": -8.3}, {"order": "no moments", "energy_meV_per_magnetic_atom": 0}]}, "structure": {"cell": {"a": 4.474, "c": 4.185}, "sites": [["Sc", "2e", 0, 0.5, 0.5], ["Ti", "1a", 0, 0, 0], ["Zn", "1c", 0.5, 0.5, 0], ["C", "1b", 0, 0, 0.5]], "relaxed_in": "r²SCAN", "starting_structure": "a calculated one from the Alexandria database"}, "ground_state": {"method": "r²SCAN", "program": "dft", "energy_above_hull_meV_per_atom": 81}, "notes_on_the_results": {"notes": ["By their coarse meshes of k-points, the list's energies can be several meV off.", "Spins are parallel out to 4.18 Å, and opposed in all of the Ti–Ti pairs at 4.47 Å and in all at 6.13 Å. The spins form alternating (110) layers, 3.2 Å apart. Only some starts reach its moments, and DFT often gives such a metal moments that the real one lacks, so this one's may not be real.", "This is the lowest state found from eight collinear starts. The list's distances and energies, per Ti, are from rougher runs with fewer k-points, on the structure relaxed from parallel spins. With the two compared states relaxed and with the full k-points, this state lies 8.0 meV per Ti below the state without moments."]}}